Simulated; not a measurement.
{"formula": "C16H24CoN2O14S2", "space_group": "P-1", "property": "refractive index and optical absorption", "method": {"name": "r²SCAN+rVV10 by independent particles, moved to HSE06's gap, without excitons, local fields, phonons or spin–orbit coupling", "program": "dft", "known_error": "We have no test on magnets, and in our tests on 54 other crystals with direct gaps over 1.2 eV, it missed the refractive index measured below the gap by 3% on average."}, "notes": ["The onsets share the error of HSE06's gap. In our tests on 44 magnetic insulators of 3d metals, HSE06 missed the measured gap, mostly an edge of absorption, by 0.7 eV on average, and was usually too wide.", "Coordinates of k are in the reciprocal axes of the conventional cell.", "The remaining notes are on the crystal's structure and ground state.", "Without a U, the gap in r²SCAN+rVV10 of a compound with moments on an open d shell can be several times too narrow.", "r²SCAN+rVV10 can choose the wrong magnetic order, or give one to a crystal that really has none."], "caution": "Some of these results are doubtful; see the notes after them.", "structure": {"cell": {"a": 6.991, "b": 7.547, "c": 11.743, "alpha": 103.96, "beta": 101.6, "gamma": 104.46}, "sites": [["N", "2i", 0.1907, 0.7618, 0.3459], ["H", "2i", 0.0208, 0.8845, 0.1943], ["H", "2i", 0.0536, 0.3772, 0.2779], ["H", "2i", 0.1127, 0.677, 0.9667], ["H", "2i", 0.1193, 0.3789, 0.037], ["H", "2i", 0.1091, 0.1786, 0.4117], ["H", "2i", 0.1835, 0.065, 0.8293], ["H", "2i", 0.3933, 0.8881, 0.5788], ["H", "2i", 0.3904, -0.0062, 0.0943], ["H", "2i", 0.3922, 0.1209, 0.008], ["H", "2i", 0.3806, 0.474, 0.2118], ["H", "2i", 0.4018, 0.5221, 0.8445], ["H", "2i", 0.4549, 0.6935, 0.7131], ["Co", "1a", 0, 0, 0], ["C", "2i", 0.1385, 0.444, 0.3733], ["C", "2i", 0.1703, 0.3337, 0.4487], ["C", "2i", 0.2202, 0.6437, 0.4222], ["C", "2i", 0.2853, 0.4206, 0.5719], ["C", "2i", 0.3318, 0.7331, 0.5442], ["C", "2i", 0.3656, 0.622, 0.6189], ["C", "2i", 0.4441, 0.6694, 0.1096], ["C", "2i", 0.4848, 0.4325, 0.8017], ["O", "2i", 0.0101, 0.2822, 0.0511], ["O", "2i", 0.0405, 0.0238, 0.8321], ["O", "2i", 0.0994, 0.6833, 0.2353], ["O", "2i", 0.2567, 0.9377, 0.3911], ["O", "2i", 0.2931, 0.5698, 0.0194], ["O", "2i", 0.3265, 0.0854, 0.069], ["O", "2i", 0.4589, 0.1554, 0.8719], ["S", "2i", 0.3199, 0.2655, 0.6571]], "relaxed_in": "r²SCAN+rVV10", "starting_structure": "a measured one from the Crystallography Open Database"}, "values": {"refractive_index_at_long_wavelengths": 1.8, "electronic_permittivity": 3.24, "refractive_index_at_589_nm": 1.9, "refractive_index_at_589_nm_by_polarisation": {"at 18° from a": 1.53, "at 56° from b": 1.81, "at 37° from b": 2.29}, "birefringence_at_long_wavelengths": 0.56, "birefringence_at_589_nm": 0.762, "abbe_number": null, "onset_of_direct_absorption_at_1_per_μm_eV": 3.02, "onset_above_band_gap_eV": 0.69, "onset_of_direct_absorption_at_10_per_μm_eV": 3.24, "direct_absorption_at_589_nm_per_μm": 0, "efficiency_of_an_ideal_solar_cell_0.5_μm_thick_by_direct_absorption_percent": 4.3}, "ground_state": {"method": "r²SCAN+rVV10", "program": "dft", "energy_above_hull_meV_per_atom": 266, "magnetic_order": "ferromagnetic", "kind_of_order_is_decided_in_this_method": false}, "notes_on_the_results": {"notes": ["Every transition is moved up by 1.27 eV, which makes the least direct gap 2.34 eV, as in HSE06. That is also its band gap.", "The transition across r²SCAN+rVV10's least direct gap, at the zone-boundary point k = (0.5, −0.5, 0), is forbidden or nearly so: its Kane energy 2|p|²/m is under 0.01 eV. The first transition at that point whose mean Kane energy is 1 eV or more lies 1.06 eV higher.", "Direct absorption that is under 1 per μm, but can still matter in a thick piece, begins at the least direct gap of 2.34 eV.", "Some polarisation reaches 1 per μm at 2.98 eV, and at 5.28 eV all of them do, a spread of 2.30 eV. The first polarisation lies at 32° from c and the last at 18° from a, 78° apart.", "Up to 9 eV, the mean ε₂, smoothed by 0.1 eV, has peaks of 4.4 at 3.6 eV, 2.0 at 5.8 eV, 2.4 at 6.8 eV and 2.1 at 7.7 eV.", "The mean index rises by 0.1095 from 656 to 486 nm, for an Abbe number of 8.2, which doesn't count, since the crystal absorbs at or near those wavelengths.", "Sunlight (AM1.5G) offers 8.4 mA/cm² above the band gap of 2.34 eV, of which a film 500 nm thick on a mirror, with no reflection at its front, absorbs 2.4. With only the radiative loss of a perfect absorber with that gap, a film's efficiency would be 4.3%. That is as uncertain as the absorption near the edge.", "The shift exceeds the gap that it corrects, so the strength of the absorption near the edge is uncertain. Where that absorption is strong, the index is uncertain too, even at long wavelengths. In a magnet one shift for all transitions is crude, and those within an ion's own shell, which colour many such crystals, are missing.", "The remaining notes are on the crystal's structure and ground state.", "Its volume ends 6% smaller than in the measured structure from which it began. The calculation leaves out thermal and zero-point expansion.", "The magnetic order is undecided, since the lowest states are too close to rank with confidence."]}, "run_times": {"this_property": ["HSE06 single point with band energies (59 atoms, 18 k-points, bands at 6 k-points, spin-polarised): 3.2 min on 32 vCPUs (Intel Xeon).", "r²SCAN+rVV10 single point with independent-particle optics (59 atoms, 96 k-points, 48-point k-mesh for the optics, 251 bands, k·p interpolation between the k-points, spin-polarised): 2.3 min on 16 vCPUs (AMD EPYC).", "r²SCAN+rVV10 single point with independent-particle optics (59 atoms, 96 k-points, 1 k-point for the optics, 75 empty bands, spin-polarised): 4.5 min on 16 vCPUs (AMD EPYC).", "Together these used 3.5 vCPU-hours."]}}